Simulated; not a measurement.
{"formula": "VAsO2Cl", "space_group": "P2_1/m", "property": "relaxed structure and formation energy", "method": {"name": "r²SCAN+U (U = 1 eV on V)", "program": "dft", "known_error": "On oxides and halides with a U in our tests, it missed measured formation enthalpies by 0.03 eV per atom and volumes by 1% on average. Its competing phases and elements may have used any of our builds. Put on one zero, their energies agreed within 0.13 meV per atom in nine of ten, but about one magnetic run in fifty ended in another state."}, "notes": ["A learned potential took the relaxation's first steps, and DFT finished it. No distortion of lower symmetry was looked for, except any that an order of spins or orbitals brings, so the crystal may be unstable against one.", "The hull is built from a list of measured and predicted phases of these elements, in the same method. Most of those were relaxed by a learned potential and then loosely by DFT, which in a few left the potential's cell as it was.", "The energies of the metals with a U, and of O₂, F₂ and Cl₂, each have a shift that is fitted to measured formation enthalpies.", "A label such as O1 counts that element's sites, in the structure's order.", "Our list of phases has no other structure of this formula, so none was compared.", "Its gap is called direct or indirect in the zone of the magnetic cell, which is twice as large as the crystal's primitive cell and folds its bands.", "In our tests on oxides, the gap in r²SCAN with a U missed measured ones by 0.5 eV on average, and was about as often too wide as too narrow.", "r²SCAN+U can choose the wrong magnetic order, or give one to a crystal that really has none."], "structure": {"cell": {"a": 5.912, "b": 3.748, "c": 7.212, "beta": 105.56}, "sites": [["V", "2e", 0.2066, 0.25, 0.4759], ["As", "2e", 0.1486, 0.25, 0.9072], ["O", "2e", 0.9519, 0.25, 0.0718], ["O", "2e", 0.9703, 0.25, 0.6574], ["Cl", "2e", 0.5469, 0.25, 0.3231]], "relaxed_in": "r²SCAN+U (U = 1 eV on V)", "before_relaxation": {"source": "a calculated one from the Open Quantum Materials Database", "space_group": "P2_1/m", "cell": {"a": 6.002, "b": 3.802, "c": 7.149, "beta": 105.94}, "sites": [["V", "2e", 0.2124, 0.25, 0.4745], ["As", "2e", 0.1494, 0.25, 0.9074], ["O", "2e", 0.9478, 0.25, 0.0702], ["O", "2e", 0.9688, 0.25, 0.6522], ["Cl", "2e", 0.5447, 0.25, 0.3173]]}}, "values": {"formation_energy_eV_per_atom": -1.525, "energy_above_hull_meV_per_atom": 193, "band_gap_eV": 2.84, "gap_is_direct": false, "least_direct_gap_eV": 2.86, "density_g_per_cm3": 4.17, "volume_Å3_per_atom": 15.39, "magnetic_order": "antiferromagnetic", "kind_of_order_is_decided_in_this_method": true, "net_moment_μB_per_formula_unit": 0.0, "dimensions_of_bonding": 3, "is_polar": false, "nearest_neighbours_Å": {"As–O": 1.83, "V–O": 2.16, "V–Cl": 2.54}, "neighbours": {"V": "4 O (1 at 2.16, 2 at 2.23 and 1 at 2.90 Å) and 3 Cl (1 at 2.54 and 2 at 2.57 Å)", "As": "4 O (1 at 1.83, 1 at 1.87 and 2 at 1.98 Å)", "O1": "3 As (1 at 1.87 and 2 at 1.98 Å) and 1 V at 2.90 Å", "O2": "1 As at 1.83 Å and 3 V (1 at 2.16 and 2 at 2.23 Å)", "Cl": "3 V (1 at 2.54 and 2 at 2.57 Å)"}, "shortest_distances_of_other_pairs_Å": {"V–V": 3.17, "V–As": 3.22}, "lowest_mixture_of_other_formulas": [{"formula": "V3O5", "space_group": "P-1", "share_of_atoms": 0.533, "formation_energy_eV_per_atom": -2.519, "structure_is_from": "the Materials Project"}, {"formula": "AsOCl", "space_group": "C2", "share_of_atoms": 0.2, "formation_energy_eV_per_atom": -1.135, "structure_is_from": "Alexandria"}, {"formula": "AsCl3", "space_group": "P2_12_12_1", "share_of_atoms": 0.178, "formation_energy_eV_per_atom": -0.83, "structure_is_from": "the Materials Project"}, {"formula": "As", "share_of_atoms": 0.089}], "energy_above_that_mixture_meV_per_atom": 193}, "notes_on_the_results": {"notes": ["Through its 4 O and 3 Cl, V shares edges with 6 V and 2 As, and corners with 2 As. Through its 4 O, As shares edges with 2 V and 2 As, and corners with 2 V and 2 As (As–O–As 142°).", "The formation energy is relative to V's fitted energy, black As (not its usual form), O₂'s fitted energy and Cl₂'s fitted energy.", "Occupations of the d shells' natural orbitals, out of 1 for each spin, with U = 1 eV on V: V, majority 0.99 × 2, 0.98, 0.15, 0.13 and minority 0.12, 0.11, 0.04, 0.03 × 2."]}, "run_times": {"relaxation_and_ground_state": ["The learned potential PET-OMat, first guess at the structure, which DFT may not use (10 atoms): 12 s on 4 vCPUs (Intel Xeon).", "r²SCAN+U single point, 14 runs: from 6 s (10 atoms, 36 k-points, light settings) to 23 s (20 atoms, 24 k-points, spin-polarised, light settings) on 4 vCPUs (Intel Xeon), summing to 3.4 min.", "r²SCAN+U single point, 6 runs (spin-polarised): from 4 s (20 atoms, 24 k-points, light settings) to 24 s (20 atoms, 120 k-points) on 16 vCPUs, summing to 61 s.", "r²SCAN+U relaxation, 2 runs (spin-polarised): 5 s (10 atoms, 60 k-points, 7 steps) and 34 s (20 atoms, 30 k-points, 6 steps) on 16 vCPUs.", "r²SCAN+U single point with band energies, 2 runs (20 atoms, 120 k-points, spin-polarised): 9 s (bands at 31 k-points) and 35 s (bands at 69 k-points) on 16 vCPUs.", "Together these used 53 vCPU-minutes."]}}